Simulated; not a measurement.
{"formula": "MgPd4In", "space_group": "Cmmm", "property": "Bader charges", "method": {"name": "r²SCAN, with Bader's analysis of the density", "program": "our DFT code", "known_error": "In our tests on over 100 crystals, our DFT code's and VASP's mean charges of an element differed by 0.01 e in the median, and by about 0.3 e at most, in perchlorates, where our DFT code's match a calculation with all the electrons."}, "notes": ["A Bader charge is not an oxidation state: in a salt it's usually smaller, and in an alloy it also counts how the atoms share the space.", "Our own script averages the atoms' charges, and gives any maximum of the density on a bond between two like atoms of a non-metal or metalloid to those atoms.", "Electrons between the atoms, as in an electride, count as an atom's unless the density has a maximum there."], "values": {"mean_charges_e": {"Mg": 1.6, "Pd": -0.54, "In": 0.57}, "mean_basin_volumes_Å3": {"Mg": 5.4, "Pd": 18.6, "In": 15.8}}, "structure": {"cell": {"a": 4.324, "b": 10.216, "c": 4.323}, "sites": [["Mg", "2a", 0, 0, 0], ["Pd", "4i", 0, 0.3386, 0], ["Pd", "4j", 0, 0.1621, 0.5], ["In", "2c", 0.5, 0, 0.5]], "relaxed_in": "r²SCAN", "starting_structure": "a calculated one from the Alexandria database"}, "ground_state": {"method": "r²SCAN", "program": "our DFT code", "energy_above_hull_meV_per_atom": 70, "magnetic_order": "none"}, "run_times": {"this_property": ["Our DFT code, r²SCAN single point with Bader charges (6 atoms, 900 k-points): 34 s on 4 vCPUs (Intel Xeon)."]}}